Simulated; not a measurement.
{"formula": "Sr2NpHfO6", "space_group": "C2/m", "property": "Bader charges", "method": {"name": "r²SCAN+U (U = 1 eV on Np), with Bader's analysis of the density", "program": "our DFT code", "known_error": "In our tests on over 100 crystals, our DFT code's and VASP's mean charges of an element differed by 0.01 e in the median, and by about 0.3 e at most, in perchlorates, where our DFT code's match a calculation with all the electrons."}, "notes": ["A Bader charge is not an oxidation state: in a salt it's usually smaller, and in an alloy it also counts how the atoms share the space.", "Our own script averages the atoms' charges, and gives any maximum of the density on a bond between two like atoms of a non-metal or metalloid to those atoms.", "The values leave out spin–orbit coupling.", "The remaining notes are on the crystal's structure and ground state.", "The ground state's moments on neptunium are the spins alone, without the orbital moments that spin–orbit coupling brings. The real moments on neptunium, and their order, may be quite different, or they may vanish.", "With spin–orbit coupling a gap in r²SCAN+U is usually too narrow, so it needn't be nearer the real one than the gap without.", "r²SCAN+U can choose the wrong magnetic order, or give one to a crystal that really has none."], "structure": {"cell": {"a": 10.212, "b": 5.956, "c": 5.968, "beta": 125.04}, "sites": [["Sr", "4i", 0.2483, 0, 0.7315], ["Np", "2a", 0, 0, 0], ["Hf", "2d", 0, 0.5, 0.5], ["O", "4i", 0.2598, 0, 0.1611], ["O", "8j", 0.0559, 0.2567, 0.3161]], "relaxed_in": "r²SCAN+U (U = 1 eV on Np)", "starting_structure": "a calculated one from the Open Quantum Materials Database"}, "values": {"mean_charges_e": {"Sr": 1.62, "Np": 2.47, "Hf": 2.68, "O": -1.4}, "mean_basin_volumes_Å3": {"Sr": 17.1, "Np": 16.1, "Hf": 9.9, "O": 14.7}}, "ground_state": {"method": "r²SCAN+U", "program": "our DFT code", "energy_above_hull_meV_per_atom": 30, "magnetic_order": "antiferromagnetic"}, "run_times": {"this_property": ["Our DFT code, r²SCAN+U single point with Bader charges (20 atoms, 147 k-points, spin-polarised): 65 s on 16 vCPUs (Intel Xeon)."]}}